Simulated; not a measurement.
{"formula": "ErFe3(BO3)4", "space_group": "R32", "property": "electronic permittivity and Born charges", "method": {"name": "HSE06 perturbation theory, with the ions held, on the structure from r²SCAN+U (U = 2.5 eV on Fe), in its magnetic order", "program": "our DFT code", "known_error": "In our tests of HSE06 on 15 magnetic insulators, beside four in which it gave no value or didn't finish, the electronic permittivity was typically 6% from the measured one, and no crystal's mean error was much over 10%, except in two compounds of Eu, whose values were 20 and 51% too high, but no tested crystal had 4f in the core."}, "notes": ["The indices and the reflectance, at normal incidence, hold well below the gap and above the vibrations, and the polarisability is by Clausius and Mossotti's relation. A single permittivity is a mean over directions, and the single index and the reflectance follow from the mean electronic permittivity. The principal indices are listed lowest first, and the birefringence is their spread.", "Tensors have x along a and y in the plane of a and b, and a Born tensor is that of the atom at its site's listed position, with a row for each direction of the field. An element's sites are numbered in the structure's order.", "The structure's stability wasn't tested in HSE06.", "The remaining notes are on the crystal's structure and ground state.", "Er is calculated as trivalent, with its 4f electrons held in the core, so their moment and levels are left out. Its PAW file is pslibrary's, regenerated with an added f projector that was set by agreement with VASP.", "In our tests on oxides, the gap in r²SCAN with a U missed measured ones by 0.5 eV on average, and was about as often too wide as too narrow.", "r²SCAN+U can choose the wrong magnetic order, or give one to a crystal that really has none."], "structure": {"cell": {"a": 9.535, "c": 7.555}, "sites": [["Er", "3a", 0, 0, 0], ["Fe", "9d", 0.4525, 0, 0], ["B", "3b", 0, 0, 0.5], ["B", "9e", 0.5492, 0, 0.5], ["O", "9e", 0.1439, 0, 0.5], ["O", "9e", 0.4058, 0, 0.5], ["O", "18f", 0.0223, 0.8144, 0.1794]], "relaxed_in": "r²SCAN+U (U = 2.5 eV on Fe)", "starting_structure": "a measured one from the Crystallography Open Database"}, "values": {"electronic_permittivity": 3.83, "refractive_index": 1.96, "principal_refractive_indices": [1.906, 1.984, 1.984], "birefringence": 0.077, "reflectance_below_the_gap": 0.105, "electronic_polarisability_Å3_per_formula_unit": 23.0, "electronic_permittivity_tensor": [[3.93, 0, 0], [0, 3.93, 0], [0, 0, 3.63]], "born_charges_e": [{"site": "Er", "mean": 3.89, "tensor": [[3.85, 0, 0], [0, 3.85, 0], [0, 0, 3.96]]}, {"site": "Fe", "mean": 3.82, "tensor": [[3.73, 0, 0], [0, 3.71, 0.05], [0, -0.01, 4.04]]}, {"site": "B1", "mean": 2.63, "tensor": [[3.57, 0, 0], [0, 3.57, 0], [0, 0, 0.75]]}, {"site": "B2", "mean": 2.45, "tensor": [[3.21, 0, 0], [0, 3.17, 0.08], [0, 0.31, 0.98]]}, {"site": "O1", "mean": -2.15, "tensor": [[-3.2, 0, 0], [0, -1.61, -0.54], [0, -0.52, -1.64]]}, {"site": "O2", "mean": -2.13, "tensor": [[-3.1, 0, 0], [0, -1.63, -0.32], [0, -0.42, -1.65]]}, {"site": "O3", "mean": -2.08, "tensor": [[-2.19, -0.55, -0.67], [-0.58, -2.42, -0.08], [-0.6, -0.07, -1.65]]}]}, "ground_state": {"method": "r²SCAN+U", "program": "our DFT code", "energy_above_hull_meV_per_atom": 23, "magnetic_order_without_4f_moments": "antiferromagnetic"}, "run_times": {"this_property": ["Our DFT code, HSE06 single point (40 atoms, 3×3×3 k-mesh, spin-polarised): 6.0 min on 16 vCPUs (AMD EPYC).", "Our DFT code, HSE06 DFPT permittivity and Born charges with their ground state (40 atoms, 3×3×3 k-mesh, spin-polarised): 26 min on 32 vCPUs (AMD EPYC).", "Together these used 15 vCPU-hours."]}}